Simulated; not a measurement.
{"material": "amorphous Mo₇₄Si₂₆", "nominal_atomic_percent": {"Mo": 74.0, "Si": 26.0}, "how_its_cells_were_made": "The learned potential PET-MAD-S 1.6 cooled 6 melts of about 100 atoms (starting temperature 2300 to 2700 K) at 25 to 29 K/ps, with its pressure corrected to DFT's, to 45% of their starting temperature, and then to 300 K in a few ps. VASP, in r²SCAN at one k-point, without spin, then relaxed each glass's atoms and volume at 0 K. So fast a quench leaves more disorder than a real glass has, and the composition may really crystallise or unmix.", "cell": "Number 4 of 6. One cell's values scatter about the glass's.", "atoms_in_the_cell": {"Mo": 74, "Si": 26}, "structure": {"method": "A learned potential's quench, relaxed in r²SCAN by VASP.", "cubic_cell_side_angstrom": 11.472, "positions_angstrom": {"Mo": [[5.06, 4.62, 4.07], [8.13, 1.77, 7.51], [5.8, 6.58, 5.74], [3.54, 10.38, 3.54], [9.79, 4.74, 11.0], [1.11, 1.53, 9.06], [9.99, 9.05, 5.46], [0.74, 10.02, 4.22], [3.81, 0.92, 1.23], [8.17, 0.68, 2.99], [2.11, 7.63, 0.27], [4.16, 6.25, 7.8], [6.36, 9.86, 3.17], [5.5, 1.94, 8.2], [2.55, 10.45, 10.48], [11.03, 0.23, 6.63], [2.17, 8.34, 8.63], [2.6, 3.14, 11.18], [1.53, 10.14, 1.37], [6.83, 8.81, 0.75], [10.87, 11.26, 10.76], [3.07, 3.6, 8.69], [0.87, 7.0, 4.58], [6.27, 2.12, 5.24], [1.4, 2.88, 2.11], [5.32, 10.84, 10.22], [8.34, 10.59, 10.12], [5.06, 10.99, 5.65], [4.3, 8.09, 10.12], [9.77, 3.02, 2.63], [8.68, 1.72, 0.41], [0.36, 4.11, 8.93], [4.19, 5.3, 11.0], [6.86, 8.92, 5.45], [3.61, 10.87, 7.98], [4.27, 9.71, 1.11], [9.81, 1.99, 9.46], [6.48, 0.18, 0.9], [5.61, 2.84, 11.3], [2.0, 4.34, 4.4], [2.86, 5.81, 2.29], [0.0, 6.66, 9.61], [9.31, 8.29, 11.2], [7.9, 4.77, 4.12], [8.8, 6.42, 1.84], [7.12, 6.29, 11.12], [6.43, 2.7, 2.5], [10.89, 4.57, 5.47], [6.58, 10.91, 7.8], [3.53, 2.04, 4.13], [3.21, 8.65, 5.9], [10.55, 9.07, 8.52], [2.09, 11.46, 5.81], [4.69, 7.76, 3.44], [6.68, 6.39, 8.55], [10.61, 6.75, 6.97], [7.63, 3.75, 9.77], [8.88, 2.49, 5.13], [11.33, 5.1, 2.68], [0.24, 2.24, 4.41], [5.93, 5.44, 1.83], [9.28, 4.52, 7.94], [1.67, 5.85, 7.01], [1.59, 2.84, 6.55], [1.18, 5.06, 0.2], [11.23, 2.7, 0.05], [8.03, 11.16, 5.43], [8.85, 9.12, 3.1], [10.9, 0.49, 1.98], [8.11, 8.53, 7.6], [11.17, 8.3, 2.48], [5.14, 8.75, 7.71], [6.81, 4.19, 6.8], [4.11, 4.01, 6.35]], "Si": [[7.08, 7.18, 3.42], [9.02, 6.7, 9.26], [8.92, 10.59, 1.05], [2.3, 8.25, 2.87], [1.78, 0.6, 3.06], [11.04, 6.76, 0.64], [2.35, 5.97, 9.56], [10.2, 0.07, 4.31], [5.38, 4.31, 9.0], [7.9, 4.11, 1.04], [9.1, 10.88, 7.76], [0.8, 8.81, 6.53], [10.66, 2.61, 7.11], [1.03, 10.62, 8.41], [3.36, 6.29, 5.09], [4.62, 7.28, 0.97], [9.84, 6.73, 4.2], [4.02, 3.54, 1.9], [3.67, 1.29, 9.89], [0.35, 8.95, 10.72], [8.29, 6.24, 6.19], [3.79, 1.57, 6.59], [5.44, 0.62, 3.29], [7.14, 1.23, 9.93], [6.75, 8.69, 9.72], [1.47, 0.94, 0.25]]}}, "density": {"method": "The volume that VASP's r²SCAN gave after the learned potential's quench.", "known_error": "Against 31 measured amorphous metals it was 3% high on average, and its root-mean-square error in a change was 9%.", "g_per_cm3": 8.61}, "resistivity": {"method": "Calculated by the Kubo–Greenwood formula, in r²SCAN without spin, by our plane-wave PAW DFT code, at 500 eV on a shifted 3×3×3 mesh. The formula's delta function is broadened to a half-width of 0.1 eV at 1/e of its height. The conductivity is averaged over the axes. The structure is VASP's relaxed one, with no thermal motion, so the temperature enters only by the Fermi function. Spin–orbit coupling, localisation beyond the cell, and a real sample's impurities, voids and surfaces are left out.", "known_error": "It narrowly missed our bar on 93 measured amorphous metals with under 40% of Mn, Fe and Co. It was about 10% low on average, and the root-mean-square error of the logarithm was 26% (32% among films), against 53% for one constant. By a split made afterwards, the 71 that are based on transition metals give 21% against 28%, with 83% of clearly different pairs in the right order, where our bar is 85%. All ten that measure over 300 µΩ cm came out at 0.4 to 0.7 of that. Only one of the 93 held nitrogen, and none was a boride or phosphide of an early transition metal.", "cautions": ["Some of these results are doubtful; see the notes after them."], "at_300_k_microohm_cm": 153.0, "at_other_broadenings_microohm_cm": {"0.05 eV": 164.0, "0.2 eV": 149.0, "0.4 eV": 142.0}, "notes_on_the_results": {"cautions": ["In this cell, the program found no broadening at which the conductivity is level at 300 K.", "Among the checked alloys that were calculated at 100 to 200 µΩ cm, one constant did as well as this method (22%), so a small difference from another such alloy may not be real."]}}, "density_of_states": {"method": "Our sums over the same levels, in r²SCAN without spin, by our plane-wave PAW DFT code, each broadened by exp(−x²/s²) with s = 0.15 eV, and counting both spins.", "known_error": "It wasn't checked against measurements. A measured Sommerfeld coefficient is larger than the bare one, by the electrons' coupling to vibrations and spins.", "at_the_fermi_level_per_ev_and_atom": 0.66}, "run_times": ["r²SCAN ground state and Kubo–Greenwood sums in our DFT code (100 atoms): 203 s on 16 vCPUs (AMD EPYC)."]}